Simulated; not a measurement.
{"formula": "SrTiNbIr2", "space_group": "I-4m2", "property": "Bader charges", "method": {"name": "r²SCAN, with Bader's analysis of the density", "program": "our DFT code", "known_error": "In our tests on over 100 crystals, our DFT code's and VASP's mean charges of an element differed by 0.01 e in the median, and by about 0.3 e at most, in perchlorates, where our DFT code's match a calculation with all the electrons."}, "notes": ["A Bader charge is not an oxidation state: in a salt it's usually smaller, and in an alloy it also counts how the atoms share the space.", "Our own script averages the atoms' charges, and gives any maximum of the density on a bond between two like atoms of a non-metal or metalloid to those atoms.", "Electrons between the atoms, as in an electride, count as an atom's unless the density has a maximum there.", "The values leave out spin–orbit coupling."], "structure": {"cell": {"a": 4.419, "c": 10.622}, "sites": [["Sr", "2a", 0, 0, 0], ["Ti", "2c", 0, 0.5, 0.25], ["Nb", "2d", 0, 0.5, 0.75], ["Ir", "4e", 0, 0, 0.3754]], "relaxed_in": "r²SCAN", "starting_structure": "a calculated one from the Alexandria database"}, "values": {"mean_charges_e": {"Sr": 1.35, "Ti": 1.39, "Nb": 1.12, "Ir": -1.93}, "mean_basin_volumes_Å3": {"Sr": 17.9, "Ti": 11.2, "Nb": 16.0, "Ir": 29.3}}, "ground_state": {"method": "r²SCAN", "program": "our DFT code", "energy_above_hull_meV_per_atom": 26, "magnetic_order": "none"}, "run_times": {"this_property": ["Our DFT code, r²SCAN single point with Bader charges (5 atoms, 864 k-points): 19 s on 4 vCPUs (AMD EPYC)."]}}